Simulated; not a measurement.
{"material": "Al0.75Sc0.25N with Ti on 8.33% of the cation sites and C on 8.33% of the anion sites, stress-free", "series": ["Wurtzites with 4 Ti on cation sites and 4 C on anion sites, in a cell of 48 formula units, stress-free: the host changes", "Al0.75Sc0.25N with 4 X on cation sites and 4 C on anion sites, in a cell of 48 formula units, stress-free: the element X changes", "Al0.75Sc0.25N with n Ti on cation sites and n C on anion sites, in a cell of 48 formula units, stress-free: the number n changes"], "method": "Plane-wave PAW DFT in our DFT code, with static nuclei, in a neutral periodic cell of 48 formula units, Al32Sc12Ti4C4N44. Structures were searched with the learned potential PET-MAD, which also proposed the steps, and relaxed on r²SCAN+rVV10's forces at the k-point (¼, ¼, ¼). Values in r²SCAN, PBEsol and LDA are each relaxed again in that functional, on its own lattice, and HSE06's are single points on the r²SCAN+rVV10 structures. Energies, gaps and charges are taken on four k-points that include Γ, after a search for lower electronic states, which also tries spin in the main method, and in the others if the gap is narrow. A gap is between the last filled and the first empty level there, a defect's included. The smooth cutoff is centred at 570 eV, or 510 eV in HSE06. The cell's size and c/a are free, and it keeps its hexagonal or cubic shape. The cations are in one fixed quasi-random arrangement. Coordinations are Hoppe's effective ones, with their weighted bond lengths. PET-MAD tried each compensating vacancy or guest anion on each site in turn, separately in each stress-free phase. The layered structure is the wurtzite's own cell, relaxed with each column's mean buckling held at zero, so it needn't be a minimum. Rock salt and zinc blende have a quasi-random arrangement of their own. Two cells' levels are lined up by the mean electrostatic potential at their N atoms. There is no vibrational, surface or interface energy.", "known_errors": ["The checks against measurements give mean differences, for r²SCAN+rVV10 unless another method is named. Our marks were set beforehand. A value's is in brackets, and changes between compositions or stresses have to be within 50% of their size, with 80% going the right way.", "The lattice constant a, against AlScN and GaScN films: 0.8% off on 13 values (mark 1%); the changes are 31% off; 9 of 9 go the right way. This met our marks.", "The ratio c/a, against AlScN, AlBN, GaScN and ZnMgO films: 0.9% off on 20 values (mark 1.5%); the changes are 33% off; 12 of 12 go the right way. This met our marks.", "The HSE06 gap, against AlScN, AlBN, AlYN and ZnMgO films: 12% off on 13 values (mark 10%); the changes are 39% off; 7 of 8 go the right way. This missed our marks.", "The dopant's share past which rock salt is lower than wurtzite, against where it first appears in films: 33% off on 4 values (mark 25%). This missed our marks. It's 49% against 35 to 40% in AlScN, 37% against 58% in ZnMgO, and 19% against 30% in AlCrN.", "Other dopants weren't checked, nor the effects of vacancies or strain.", "VASP's r²SCAN+rVV10 differs by 1% on 7 energies (of 339 meV per formula unit on average).", "In undoped crystals, on 33 energies (of 350 meV per formula unit on average), the differences from the RPA are 3% for r²SCAN+rVV10, 5% for r²SCAN, 9% for PBEsol, 6% for LDA and 4% for HSE06.", "A doped cell's stress-free phases are searched twice, the second time harder. So a lower form may remain.", "Another quasi-random arrangement of the dopants changed 36 energies between phases by 5% on average, and 27 meV per formula unit at most."], "energy_over_the_wurtzite_phase_meV_per_formula_unit": {"layered hexagonal (held flat)": {"r²SCAN+rVV10": 87.5, "r²SCAN": 97.6, "PBEsol": 51.6, "LDA": 42.9, "HSE06": 87.2, "methods_agree_on_the_sign": "yes"}, "rock salt": {"r²SCAN+rVV10": 118.1, "r²SCAN": 163.2, "PBEsol": 34.8, "LDA": 12.2, "HSE06": 124.9, "methods_agree_on_the_sign": "yes"}, "zinc blende": {"r²SCAN+rVV10": 119.6, "r²SCAN": 117.9, "PBEsol": 113.6, "LDA": 118.0, "HSE06": 123.2, "methods_agree_on_the_sign": "yes"}}, "lowest_of_these": {"r²SCAN+rVV10": "wurtzite", "r²SCAN": "wurtzite", "PBEsol": "wurtzite", "LDA": "wurtzite", "HSE06": "wurtzite"}, "changes": {"from": "AlN with Sc on 25% of the cation sites, stress-free", "the layered hexagonal (held flat) phase's energy over the wurtzite phase's, in meV per formula unit": {"r²SCAN+rVV10": -24.1, "r²SCAN": -24.7, "PBEsol": -23.2, "LDA": -23.5, "HSE06": -22.5, "methods_agree_on_the_sign": "yes"}, "the rock salt phase's energy over the wurtzite phase's, in meV per formula unit": {"r²SCAN+rVV10": -39.6, "r²SCAN": -39.2, "PBEsol": -39.7, "LDA": -41.2, "HSE06": -35.4, "methods_agree_on_the_sign": "yes"}, "the zinc blende phase's energy over the wurtzite phase's, in meV per formula unit": {"r²SCAN+rVV10": 19.8, "r²SCAN": 19.0, "PBEsol": 20.2, "LDA": 21.5, "HSE06": 19.5, "methods_agree_on_the_sign": "yes"}, "the wurtzite phase's gap, in eV": {"r²SCAN+rVV10": -1.24, "r²SCAN": -1.28, "PBEsol": -1.06, "LDA": -1.05, "HSE06": -1.37, "methods_agree_on_the_sign": "yes"}, "the wurtzite phase's last filled and first empty levels, in eV": {"HSE06": [0.93, -0.44]}}, "phases": {"wurtzite": {"search": "PET-MAD relaxed 251 starts, of which 251 kept this phase, and r²SCAN+rVV10 refined 18.", "r²SCAN+rVV10": {"a_A": 3.262, "c_A": 4.96, "c_over_a": 1.521, "mean_u": 0.3974, "least_and_most_buckling_of_a_column_A": [0.3, 0.61], "volume_per_cation_site_A3": 22.85, "by_element": {"Al": {"coordination": 4.0, "bond_A": 1.911, "bader_charge_e": 2.49}, "Ti": {"coordination": 4.0, "bond_A": 1.956, "bader_charge_e": 1.94}, "Sc": {"coordination": 4.1, "bond_A": 2.09, "bader_charge_e": 1.89}, "N": {"coordination": 3.8, "bond_A": 1.941, "bader_charge_e": -2.27}, "C": {"coordination": 4.0, "bond_A": 1.992, "bader_charge_e": -2.5}}}, "r²SCAN": {"a_A": 3.264, "c_A": 4.977}, "PBEsol": {"a_A": 3.27, "c_A": 4.933}, "LDA": {"a_A": 3.246, "c_A": 4.881}, "gap_eV": {"r²SCAN+rVV10": 2.69, "r²SCAN": 2.69, "PBEsol": 2.37, "LDA": 2.35, "HSE06": 3.44}, "lowest_sites_found": [{"what": "C", "bonded_sites": ["Al", "Al", "Al", "Ti"], "nearest_dopant_A": 1.9}, {"what": "C", "bonded_sites": ["Al", "Al", "Ti", "Ti"], "nearest_dopant_A": 2.0}, {"what": "C", "bonded_sites": ["Al", "Al", "Al", "Sc"], "nearest_dopant_A": 3.8}, {"what": "C", "bonded_sites": ["Al", "Al", "Ti", "Ti"], "nearest_dopant_A": 1.9}]}, "layered hexagonal (held flat)": {"r²SCAN+rVV10": {"a_A": 3.417, "c_A": 4.287, "c_over_a": 1.254, "mean_u": 0.5, "least_and_most_buckling_of_a_column_A": [0.0, 0.0], "volume_per_cation_site_A3": 21.68, "by_element": {"Al": {"coordination": 4.5, "bond_A": 1.977, "bader_charge_e": 2.51}, "Ti": {"coordination": 4.7, "bond_A": 2.012, "bader_charge_e": 1.98}, "Sc": {"coordination": 4.9, "bond_A": 2.113, "bader_charge_e": 1.87}, "N": {"coordination": 4.5, "bond_A": 2.007, "bader_charge_e": -2.28}, "C": {"coordination": 4.8, "bond_A": 2.022, "bader_charge_e": -2.53}}}, "r²SCAN": {"a_A": 3.421, "c_A": 4.294}, "PBEsol": {"a_A": 3.423, "c_A": 4.274}, "LDA": {"a_A": 3.397, "c_A": 4.232}, "gap_eV": {"r²SCAN+rVV10": 1.34, "r²SCAN": 1.36, "PBEsol": 1.01, "LDA": 0.97, "HSE06": 2.07}, "last_filled_and_first_empty_levels'_shifts_from_the_wurtzite_phase_eV": {"HSE06": [0.93, -0.44]}}, "rock salt": {"search": "PET-MAD relaxed 251 starts, of which 251 kept this phase, and r²SCAN+rVV10 refined 18.", "r²SCAN+rVV10": {"a_A": 4.202, "volume_per_cation_site_A3": 18.55, "by_element": {"Al": {"coordination": 5.9, "bond_A": 2.068, "bader_charge_e": 2.52}, "Sc": {"coordination": 5.9, "bond_A": 2.163, "bader_charge_e": 1.88}, "Ti": {"coordination": 5.7, "bond_A": 2.09, "bader_charge_e": 1.98}, "N": {"coordination": 5.8, "bond_A": 2.09, "bader_charge_e": -2.31}, "C": {"coordination": 5.8, "bond_A": 2.086, "bader_charge_e": -2.41}}}, "r²SCAN": {"a_A": 4.207}, "PBEsol": {"a_A": 4.2}, "LDA": {"a_A": 4.165}, "gap_eV": {"r²SCAN+rVV10": 1.02, "r²SCAN": 1.04, "PBEsol": 0.6, "LDA": 0.53, "HSE06": 1.71}, "last_filled_and_first_empty_levels'_shifts_from_the_wurtzite_phase_eV": {"HSE06": [0.67, -1.06]}, "lowest_sites_found": [{"what": "C", "bonded_sites": ["Al", "Al", "Al", "Sc", "Sc", "Ti"], "nearest_dopant_A": 2.1}, {"what": "C", "bonded_sites": ["Al", "Al", "Al", "Sc", "Ti", "Ti"], "nearest_dopant_A": 2.1}, {"what": "C", "bonded_sites": ["Al", "Al", "Al", "Sc", "Ti", "Ti"], "nearest_dopant_A": 2.1}, {"what": "C", "bonded_sites": ["Al", "Al", "Al", "Sc", "Ti", "Ti"], "nearest_dopant_A": 2.1}]}, "zinc blende": {"search": "PET-MAD relaxed 251 starts, of which 251 kept this phase, and r²SCAN+rVV10 refined 18.", "r²SCAN+rVV10": {"a_A": 4.523, "volume_per_cation_site_A3": 23.14, "by_element": {"Al": {"coordination": 4.0, "bond_A": 1.918, "bader_charge_e": 2.48}, "Sc": {"coordination": 4.0, "bond_A": 2.075, "bader_charge_e": 1.86}, "Ti": {"coordination": 4.0, "bond_A": 1.953, "bader_charge_e": 1.91}, "N": {"coordination": 3.9, "bond_A": 1.945, "bader_charge_e": -2.26}, "C": {"coordination": 3.9, "bond_A": 1.986, "bader_charge_e": -2.4}}}, "r²SCAN": {"a_A": 4.53}, "PBEsol": {"a_A": 4.525}, "LDA": {"a_A": 4.488}, "gap_eV": {"r²SCAN+rVV10": 2.41, "r²SCAN": 2.42, "PBEsol": 2.05, "LDA": 2.04, "HSE06": 3.1}, "last_filled_and_first_empty_levels'_shifts_from_the_wurtzite_phase_eV": {"HSE06": [-0.28, -0.62]}, "lowest_sites_found": [{"what": "C", "bonded_sites": ["Al", "Al", "Al", "Ti"], "nearest_dopant_A": 2.0}, {"what": "C", "bonded_sites": ["Al", "Al", "Al", "Ti"], "nearest_dopant_A": 2.0}, {"what": "C", "bonded_sites": ["Al", "Al", "Al", "Ti"], "nearest_dopant_A": 2.0}, {"what": "C", "bonded_sites": ["Sc", "Sc", "Ti", "Ti"], "nearest_dopant_A": 2.0}]}}, "r²SCAN+rVV10_structure_of_the_wurtzite_phase": {"cell_A": [[9.785, 0.0, 0.0], [0.0, 11.298, 0.0], [0.0, 0.0, 9.92]], "fractional_positions": {"Al": "0.9996 0.0031 0.0034; 0.1610 0.2498 0.0054; 0.9990 0.1610 0.2538; 0.1609 0.4096 0.2514; 0.9931 0.0001 0.5043; 0.1529 0.2484 0.5006; 0.9937 0.1631 0.7547; 0.0016 0.5015 0.9923; 0.1563 0.9225 0.2591; 0.9931 0.4940 0.5008; 0.1571 0.7559 0.5096; 0.9907 0.6710 0.7491; 0.1598 0.9226 0.7496; 0.3312 0.1745 0.2634; 0.5044 0.4084 0.2644; 0.5107 0.2461 0.5017; 0.3331 0.5005 0.0169; 0.4991 0.7517 0.9978; 0.5085 0.9221 0.2593; 0.5114 0.7530 0.5082; 0.5038 0.9141 0.7482; 0.8360 0.2397 0.0036; 0.6697 0.1593 0.2593; 0.6743 0.9973 0.5069; 0.8334 0.2456 0.5015; 0.6746 0.1602 0.7501; 0.8395 0.7533 0.0004; 0.8365 0.9214 0.2569; 0.6777 0.5023 0.5047; 0.8335 0.7517 0.5029; 0.6766 0.6764 0.7542; 0.8397 0.9164 0.7508", "Ti": "0.1622 0.4125 0.7517; 0.0026 0.6694 0.2482; 0.8339 0.4123 0.7519; 0.6614 0.5043 0.9936", "Sc": "0.1614 0.7534 0.9830; 0.3307 0.0024 0.0077; 0.5040 0.2541 0.0010; 0.3340 0.9949 0.4838; 0.3303 0.1633 0.7364; 0.5030 0.4171 0.7299; 0.3318 0.6811 0.2513; 0.3242 0.4962 0.4700; 0.3337 0.6690 0.7333; 0.6721 0.9926 0.9941; 0.8365 0.4093 0.2351; 0.6661 0.6714 0.2437", "N": "0.9987 0.0018 0.1960; 0.1614 0.2444 0.1980; 0.9954 0.1614 0.4451; 0.1412 0.4030 0.4411; 0.9971 0.0035 0.6947; 0.1461 0.2487 0.6921; 0.0000 0.1654 0.9466; 0.1691 0.4161 0.9506; 0.0125 0.5043 0.1857; 0.1553 0.7667 0.1940; 0.1471 0.9148 0.4480; 0.1496 0.7605 0.7071; 0.9855 0.6615 0.9421; 0.1561 0.9305 0.9391; 0.3326 0.0046 0.2293; 0.5046 0.2436 0.2146; 0.3310 0.1831 0.4588; 0.5208 0.4105 0.4616; 0.3336 0.9838 0.6966; 0.5170 0.2388 0.6940; 0.3230 0.1760 0.9472; 0.4946 0.4300 0.9421; 0.5021 0.7704 0.1870; 0.3347 0.6881 0.4702; 0.5212 0.9111 0.4483; 0.3188 0.4912 0.6847; 0.5193 0.7546 0.6974; 0.3432 0.6602 0.9533; 0.4957 0.9075 0.9369; 0.6700 0.9996 0.2049; 0.8335 0.2296 0.1953; 0.6712 0.1602 0.4509; 0.8299 0.4100 0.4528; 0.6720 0.9966 0.7020; 0.8339 0.2415 0.6937; 0.6779 0.1660 0.9391; 0.6542 0.4931 0.1870; 0.8425 0.7624 0.1919; 0.6684 0.6650 0.4530; 0.8337 0.9168 0.4486; 0.6812 0.5145 0.7010; 0.8335 0.7566 0.6957; 0.6705 0.6766 0.9521; 0.8517 0.9105 0.9409", "C": "0.9990 0.6630 0.4445; 0.9983 0.5008 0.7044; 0.3349 0.4913 0.2213; 0.8300 0.4110 0.9561"}}, "run_times": ["one phase's search with PET-MAD, and its r²SCAN+rVV10 relaxations in our DFT code, 6 runs (96 atoms): 676 to 3,261 s each on 8 vCPUs (AMD EPYC, AMD EPYC 9755, Intel Xeon).", "one route's r²SCAN+rVV10 relaxations and elastic bands in our DFT code, with starts and steps from PET-MAD (96 atoms): 657 s on 8 vCPUs (AMD EPYC 9755).", "r²SCAN+rVV10 single points in our DFT code, with a search for lower electronic states and Bader charges (96 atoms): 700 s on 8 vCPUs (AMD EPYC 9755).", "the phases, bands and saddle relaxed again in r²SCAN, in our DFT code, with steps from PET-MAD (96 atoms): 529 s on 8 vCPUs (AMD EPYC 9755).", "r²SCAN single points in our DFT code, with a search for lower electronic states (96 atoms): 354 s on 8 vCPUs (AMD EPYC 9755).", "the phases, bands and saddle relaxed again in PBEsol, in our DFT code, with steps from PET-MAD (96 atoms): 458 s on 8 vCPUs (AMD EPYC 9755).", "PBEsol single points in our DFT code, with a search for lower electronic states (96 atoms): 186 s on 8 vCPUs (AMD EPYC 9755).", "the phases, bands and saddle relaxed again in LDA, in our DFT code, with steps from PET-MAD (96 atoms): 596 s on 8 vCPUs (AMD EPYC 9755).", "LDA single points in our DFT code, with a search for lower electronic states (96 atoms): 187 s on 8 vCPUs (AMD EPYC 9755).", "HSE06 single points in our DFT code, with a search for lower electronic states (96 atoms): 87 s on one H100."]}